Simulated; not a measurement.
{"formula": "Rb3DyTm2Te6", "space_group": "C2/m", "property": "band gap", "method": {"name": "HSE06, without phonons or spin–orbit coupling", "program": "our DFT code", "known_error": "In our tests on six semiconductors with 4f electrons in the core, HSE06's gap was narrower than the measured one, mostly an edge of absorption, by 0.35 eV on average and by up to 0.6."}, "notes": ["Spin–orbit coupling, which is left out, may narrow this gap.", "In our tests on 257 tellurides, it took 0.2 eV off the gap in the median, and up to 0.6.", "HSE06's band edges were sought on its k-mesh, at points where the ground state's bands lie at or near their edges, and where its own levels pointed to a narrower gap. So a place that symmetry doesn't fix is usually taken from those bands, and is only rough.", "Real 4f levels can lie within the gap, and absorb light below it.", "The gap with spin–orbit coupling isn't calculated, since our PAW files with 4f electrons in the core are only scalar-relativistic.", "Coordinates of k are in the reciprocal axes of the conventional cell.", "The remaining notes are on the crystal's structure and ground state.", "Dy and Tm are calculated as trivalent, with their 4f electrons held in the core, so those moments and levels are left out. Their PAW files are pslibrary's, regenerated with an added f projector that was set by agreement with VASP.", "Tm's empty 4f level may really lie below the conduction band, and narrow the gap."], "values": {"band_gap_eV": 1.97, "gap_type": "indirect", "valence_top_at": "Γ", "conduction_bottom_at": "zone-boundary point k = (0, 1, 0)", "least_direct_gap_eV": 2.68, "least_direct_gap_at": "near k = (0, 0.84, 0)", "band_gap_with_spin_orbit_eV": null}, "structure": {"cell": {"a": 7.698, "b": 13.333, "c": 8.81, "beta": 106.93}, "sites": [["Rb", "2a", 0, 0, 0], ["Rb", "4g", 0, 0.3344, 0], ["Dy", "2d", 0, 0.5, 0.5], ["Tm", "4h", 0, 0.1668, 0.5], ["Te", "4i", 0.2302, 0, 0.6995], ["Te", "8j", 0.2348, 0.3319, 0.7]], "relaxed_in": "r²SCAN+rVV10", "starting_structure": "a calculated one from the Alexandria database"}, "ground_state": {"method": "r²SCAN+rVV10", "program": "our DFT code", "energy_above_hull_meV_per_atom": 0, "band_gap_eV": 1.61, "magnetic_order_without_4f_moments": "none"}, "run_times": {"this_property": ["Our DFT code, HSE06 single point with band energies (12 atoms, 3×3×3 k-mesh, bands at 6 k-points): 4.7 min on 16 vCPUs (Intel Xeon)."]}}